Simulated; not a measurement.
{"formula": "GaNb3O9", "space_group": "Pmc2_1", "property": "surface energy and band edges", "of": {"face": "(1 0 1)", "terminations": ["O (out of NbO3), with Nb at 1.23 Å beneath it as cut", "O, with 2 O at 0.13 Å, Nb at 0.55 Å, Ga at 0.95 Å, NbO2 (out of NbO3) at 1.15 Å and 2 O at 1.90 Å beneath it as cut"]}, "method": {"name": "r²SCAN on a slab", "program": "dft"}, "notes": ["The cut isn't flat, but goes round some atoms.", "The slab's two sides differ, so its energy and stress are their means, and any pair of numbers is in the order of the terminations.", "The slab is bare and stoichiometric. A learned potential (PET-OMat) chose its cut.", "The remaining notes are on the crystal's structure and ground state.", "In a wide-gap oxide of Ti, V, Nb, Ta, Mo or W, the gap in r²SCAN is typically 0 to 15% below the measured edge of absorption, by our tests."], "caution": "Some of these results are doubtful; see the notes after them.", "structure": {"cell": {"a": 8.649, "b": 4.851, "c": 7.482}, "sites": [["Ga", "2a", 0, 0.0274, 0], ["Nb", "2b", 0.5, 0.0114, 0.1856], ["Nb", "4c", 0.1914, 0.488, 0.7612], ["O", "2a", 0, 0.2435, 0.3108], ["O", "2a", 0, 0.2571, 0.6676], ["O", "2b", 0.5, 0.1556, 0.9682], ["O", "4c", 0.1582, 0.3023, 0.9905], ["O", "4c", 0.3234, 0.2374, 0.6535], ["O", "4c", 0.3394, 0.2557, 0.3012]], "relaxed_in": "r²SCAN", "starting_structure": "a calculated one from the Open Quantum Materials Database", "slab": {"atoms": 78, "thickness_A": 17.0, "surface_cell": {"a": 4.85, "b": 11.44, "gamma": 90.0}}}, "values": {"mean_surface_energy_J_per_m2": null, "ionisation_energy_eV": null, "electron_affinity_eV": null}, "ground_state": {"method": "r²SCAN", "program": "dft", "energy_above_hull_meV_per_atom": 90, "magnetic_order": "none"}, "notes_on_the_results": {"notes": ["As cut, the slab has an electric field inside, from a polar cut or from charge that passes between its sides, and it wasn't relaxed. Another termination of this face needn't have one. Such a field tilts a slab's levels, and makes its energy depend on its thickness. So its figures are unreliable, and none is given as a value.", "The cut breaks 12.6 Nb–O (1.96 to 2.28 Å) bonds per nm², besides 1.8 Ga–O (2.55 Å) contacts, for the two new faces together.", "The remaining notes are on the crystal's structure and ground state.", "The crystal's relaxation began in space group P2_1 with 26 atoms in the primitive cell, and ended within 0.03 Å of the higher symmetry of space group Pmc2_1."], "on_the_method": {"known_error": "None applies, since it gives no value."}}, "run_times": {"this_property": ["The learned potential PET-OMat, first guess at the structure, which DFT may not use (26 atoms): 11 s on 4 vCPUs (Intel Xeon).", "The learned potential PET-OMat, screening and relaxations of candidate slabs, 6 runs: from 3.3 min (at most 128 atoms, 1 face) to 9.0 min (at most 128 atoms, 12 faces) on 16 vCPUs, summing to 34 min.", "r²SCAN single point, 13 runs: from 16 s (104 atoms, 2 k-points, cell with vacuum) to 4.1 min (26 atoms, 720 k-points) on 16 vCPUs, summing to 20 min.", "r²SCAN single point, 2 runs (26 atoms): 25 s (60 k-points) and 33 s (50 k-points) on 4 vCPUs (AMD EPYC).", "r²SCAN single point, 4 runs (26 atoms): from 27 s (54 k-points) to 3.7 min (756 k-points) on 4 vCPUs, summing to 5.6 min.", "r²SCAN relaxation in a fixed cell, 5 runs (6 k-points, cell with vacuum): from 46 s (78 atoms, 6 steps) to 2.3 min (156 atoms, 9 steps) on 16 vCPUs (AMD EPYC), summing to 8.6 min.", "r²SCAN single point with band energies, 2 runs (bands at 14 k-points, cell with vacuum): 2.2 min (130 atoms, 9 k-points) and 2.9 min (156 atoms, 6 k-points) on 16 vCPUs (AMD EPYC).", "r²SCAN single point with band energies, 2 runs (26 atoms, bands at 1 k-point): 13 s (24 k-points) and 18 s (36 k-points) on 4 vCPUs (AMD EPYC).", "HSE06 single point with band energies (26 atoms, 24 k-points, bands at 5 k-points): 36 s on 16 vCPUs (AMD EPYC).", "HSE06 single point, 2 runs (cell with vacuum): 1.9 min (104 atoms, 2 k-points) and 2.1 min (78 atoms, 4 k-points) on 16 vCPUs (AMD EPYC).", "Together these used 20 vCPU-hours.", "These runs were for 6 cuts of its faces together."]}}